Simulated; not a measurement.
{"formula": "LaSc5Mg4", "space_group": "P4/mmm", "property": "orbital make-up of the electronic states", "method": {"name": "r²SCAN, with Löwdin's projections of the states", "program": "our DFT code", "known_error": "In our tests on 61 crystals, our DFT code and VASP agreed within 0.05 eV on a centre and 1 point on a share nine times in ten, but another choice of orbitals often changes a share by 10 to 60% of itself, and typically moves a centre by 0.1 eV, or by 0.3 for an early metal's d and 0.7 for a metal's p."}, "notes": ["Our DFT code projects the states on free atoms' orbitals, made orthogonal by Löwdin's method, and our own script averages over energy, so counts and shares are approximate.", "A shell's centre is the mean energy of the middle 80% of its filled states, over all its element's atoms, and its marks are the means around their 10% and 90% points. Its count includes its share of the bonds, so a formally empty shell has one too.", "Energies are from the Fermi level, and states are counted down to −12 eV, or −17 for La 5d and Sc 3d. A shell may have gaps between its marks, so its centre is a mean and needn't be a level. Weight in a distant band can pull a mark far out, and the centre too.", "Densities of states are of both spins, and are converged to about 5%, except beside narrow peaks and in dips. Those at the Fermi level are averaged over about 0.1 eV, so beside a steep edge they take in its tail.", "The rest of the states lies in shells that aren't named, such as most elements' outer s, or in no orbital, as between the atoms. Most metals' empty p shells aren't projected on, so their neighbours' counts and shares take in part of that weight.", "The d shells of La and Sc are wide enough to take in part of the neighbours' states, so their weight in the filled states and at the Fermi level can be too high.", "The f shell of La is empty in the free atom, so its count is mixed in from other states, and its weight in the filled states and at the Fermi level depends much on the projection.", "The remaining notes are on the crystal's structure and ground state.", "r²SCAN can give a metal moments that are too large, or that the real one lacks, and can choose the wrong order."], "values": {"filled_shells": {"La 5d": {"electrons_per_atom": 2.8, "centre_eV": -1.03, "lower_mark_eV": -2.2, "upper_mark_eV": -0.3}, "La 4f": {"electrons_per_atom": 0.1, "centre_eV": -0.61, "lower_mark_eV": -1.4, "upper_mark_eV": -0.1}, "Sc 3d": {"electrons_per_atom": 2.0, "centre_eV": -0.88, "lower_mark_eV": -2.4, "upper_mark_eV": -0.2}}, "states_at_the_fermi_level_per_eV_per_atom": 0.83, "mean_states_per_eV_per_atom_in_ranges_from_the_fermi_level": {"−1.5 to 0 eV": 0.94, "−0.3 to 0 eV": 1.0, "0 to 0.3 eV": 0.89, "0 to 1.5 eV": 1.12}, "shares_at_the_fermi_level_percent": {"Sc 3d": 66, "La 5d": 8, "La 4f": 1, "the rest": 24}, "states_at_the_fermi_level_per_eV_per_atom_of_its_element": {"La 5d": 0.69, "La 4f": 0.092, "Sc 3d": 1.09}}, "structure": {"cell": {"a": 3.59, "c": 19.328}, "sites": [["La", "1a", 0, 0, 0], ["Sc", "1d", 0.5, 0.5, 0.5], ["Sc", "2h", 0.5, 0.5, 0.1248], ["Sc", "2h", 0.5, 0.5, 0.3138], ["Mg", "2g", 0, 0, 0.2198], ["Mg", "2g", 0, 0, 0.4067]], "relaxed_in": "r²SCAN", "starting_structure": "a calculated one from the Alexandria database"}, "ground_state": {"method": "r²SCAN", "program": "our DFT code", "energy_above_hull_meV_per_atom": 54, "magnetic_order": "antiferromagnetic"}, "notes_on_the_results": {"notes": ["Within 1.5 eV of the Fermi level the density of states, per eV and atom and averaged over about 0.1 eV, is highest (1.83) at the upper end of that range. Within 1.5 eV of the Fermi level it is lowest (0.53) at the lower end of that range."]}, "run_times": {"this_property": ["Our DFT code, r²SCAN single point with density of states (20 atoms, 300 k-points, 972-point k-mesh for the density of states, spin-polarised): 10 min on 16 vCPUs (AMD EPYC)."]}}